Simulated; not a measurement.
{"formula": "K6CdO4", "space_group": "P6_3mc", "property": "band gap under pressure", "method": {"name": "r²SCAN, from cells of slightly less and more volume with the shape and atoms relaxed, at 0 K", "program": "dft", "known_error": "In our tests of r²SCAN on nine mostly stiff crystals without moments, the gap's dE/d ln V was on average 1.0 eV from the measured one and its dE/dP 7 meV per GPa, though a soft crystal's error per GPa can be many times that."}, "notes": ["The remaining notes are on the crystal's structure and ground state.", "The gap of an oxide of Zn, Cd, In or tetravalent Sn in r²SCAN is often half the real one."], "structure": {"cell": {"a": 8.659, "c": 6.617}, "sites": [["K", "6c", 0.1439, 0.8561, 0], ["K", "6c", 0.4634, 0.5366, 0.3311], ["Cd", "2b", "1/3", "2/3", 0.7214], ["O", "2b", "1/3", "2/3", 0.0544], ["O", "6c", 0.192, 0.808, 0.61]], "relaxed_in": "r²SCAN", "starting_structure": "a calculated one from the Materials Project"}, "values": {"gap_slope_with_pressure_meV_per_GPa": 88.6, "gap_slope_with_log_volume_eV": -3.45, "least_direct_gap_slope_with_log_volume_eV": -3.55, "hydrostatic_bulk_modulus_GPa": 38.9}, "ground_state": {"method": "r²SCAN", "program": "dft", "energy_above_hull_meV_per_atom": 0, "band_gap_eV": 2.16, "magnetic_order": "none"}, "notes_on_the_results": {"notes": ["With 2% less and more volume (steps of 0.02 in ln V), and the shape and atoms relaxed, the pressure changes by +0.82 and −0.74 GPa, which is a bulk modulus of 38.9 GPa. Each 1% of volume changes a by 0.32% and c by 0.35%.", "The r²SCAN gap changes by +70 meV when squeezed and by −68 meV when stretched, so dE/d ln V is −3.45 eV and dE/dP is 88.6 meV per GPa.", "The least direct gap changes by +72 meV when squeezed and by −69 meV when stretched, so its dE/d ln V is −3.55 eV and its dE/dP is 91.2 meV per GPa."]}, "run_times": {"this_property": ["r²SCAN relaxation in a fixed cell, 7 runs (22 atoms, 150 k-points): from 20 s (2 steps) to 34 s (4 steps) on 16 vCPUs (AMD EPYC), summing to 3.0 min.", "r²SCAN single point with band energies, 3 runs (22 atoms, 36 k-points, bands at 30 k-points): 13 to 15 s each on 16 vCPUs (AMD EPYC), summing to 41 s.", "Together these used 59 vCPU-minutes."]}}